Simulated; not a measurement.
{"formula": "RbPdF4", "space_group": "C2/c", "property": "magnetic ground state among collinear orders", "method": {"name": "r²SCAN", "program": "dft", "known_error": "On insulators without a U in our tests, it told rightly whether a magnet has a net moment or is an antiferromagnet in 124 of 135, missed measured ordered moments by 0.4 μB on average, and gave an order to 9 of 22 that really have none. Its competing phases and elements may have used any of our builds. Put on one zero, their energies agreed within 0.13 meV per atom in nine of ten, but about one magnetic run in fifty ended in another state."}, "notes": ["The moments are spins alone, and a site's is that within a sphere whose radius is about 0.4 of its atom's shortest bond.", "A label such as F2 counts that element's sites, in the structure's order."], "caution": "Some of these results are doubtful; see the notes after them.", "structure": {"cell": {"a": 13.933, "b": 5.624, "c": 5.376, "beta": 114.53}, "sites": [["Rb", "4e", 0, 0.2362, 0.25], ["Pd", "4c", 0.25, 0.25, 0], ["F", "8f", 0.1019, 0.3204, 0.8775], ["F", "8f", 0.2116, 0.0775, 0.6467]], "relaxed_in": "r²SCAN", "starting_structure": "a calculated one from the Alexandria database"}, "values": {"magnetic_order": "antiferromagnetic", "kind_of_order_is_decided_in_this_method": true, "net_moment_μB_per_formula_unit": 0.0, "site_moments_μB": {"Pd": [0.52, -0.52], "F2": [0.05, -0.05]}, "list_of_orders": [{"order": "the ground state's order (spins opposed in all of the Pd–Pd pairs at 3.89 Å and none at 6.34 Å)", "energy_meV_per_magnetic_atom": -50}, {"order": "spins opposed in all of the Pd–Pd pairs at 3.89 Å and all at 6.34 Å", "energy_meV_per_magnetic_atom": -50}, {"order": "spins opposed in half of the Pd–Pd pairs at 3.89 Å and none at 6.34 Å", "energy_meV_per_magnetic_atom": -24}, {"order": "spins opposed in half of the Pd–Pd pairs at 3.89 Å and all at 6.34 Å", "energy_meV_per_magnetic_atom": -24}, {"order": "parallel spins (0.6 μB on Pd)", "energy_meV_per_magnetic_atom": 0}]}, "ground_state": {"method": "r²SCAN", "program": "dft", "energy_above_hull_meV_per_atom": 35}, "notes_on_the_results": {"notes": ["By their coarse meshes of k-points, the list's energies can be several meV off.", "Spins are opposed in all of the Pd–Pd pairs at 3.89 Å and in none at 5.38 Å. The spins form alternating (010) layers, 2.8 Å apart.", "This is the lowest state found from 21 collinear starts. The list's distances and energies, per Pd, are from rougher runs with fewer k-points, on one structure close to the final one. With the two compared states relaxed and with the full k-points, this state lies 36 meV per Pd below parallel spins. The list leaves out further states, from −0.1 up.", "Parallel spins gain 54 meV per Pd over the state without moments, to which they first led, when they are relaxed from the opposed order's symmetrised structure and larger moments. That shifts atoms by up to 0.24 Å, and the gain includes any tilts or other moves that come with it. The comparison of the orders is with that state.", "Without a U, the gap in r²SCAN of a compound with moments on an open d shell can be several times too narrow."]}}